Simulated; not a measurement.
{"formula": "Ba2Ir3InSn4", "space_group": "P-4m2", "property": "optical response and colour of a metal", "method": {"name": "r²SCAN", "program": "dft", "known_error": "In our tests on 21 metals, its reflectance near 633 nm missed the measured one by 4 percentage points in the median, but by 19 to 28 in copper, TiN and AuAl₂, and in an earlier test by 38 in VN."}, "notes": ["The spectrum is that of independent particles, without local fields or spin–orbit coupling. The free electrons' damping isn't calculated, but taken as 0.1 eV. The transitions between bands are smeared by 0.1 eV, and their lifetimes, which would smooth peaks and dips, are left out.", "A reflectance is a flat surface's at normal incidence, and the colour is that of its mirror reflection in daylight. They and ε are means over polarisations. The film is free-standing and has that mean ε, and the sunlight is AM1.5G. The sphere is far smaller than the wavelength, and a value for a range is a mean over photon energy.", "The lowest plasmon is taken as the first energy at which ε₁ rises through zero with an ε₂ under 2, or under 5 if that zero is sharp. The strongest peak of energy loss can lie far higher. Over 8 eV ε₁ often grazes zero, so the plasmon can be many eV wide, and another zero could have counted. Its energy hasn't been tested against measurement."], "structure": {"cell": {"a": 4.689, "c": 11.197}, "sites": [["Ba", "2g", 0, 0.5, 0.2546], ["Ir", "1a", 0, 0, 0], ["Ir", "2g", 0, 0.5, 0.6188], ["In", "1b", 0.5, 0.5, 0], ["Sn", "1c", 0.5, 0.5, 0.5], ["Sn", "1d", 0, 0, 0.5], ["Sn", "2g", 0, 0.5, 0.8569]], "relaxed_in": "r²SCAN", "starting_structure": "a calculated one from the Alexandria database"}, "values": {"unscreened_plasma_energy_of_free_electrons_eV": 3.77, "least_unscreened_plasma_energy_over_polarisations_eV": 2.43, "polarisation_of_plasmon_and_onset": "across c", "lowest_plasmon_eV": 11.77, "interband_onset_eV": null, "reflectance_percent": {"450 nm": 36, "550 nm": 54, "633 nm": 60, "650 nm": 59}, "permittivity_at_633_nm": {"ε1": -6.9, "ε2": 16}, "interband_ε2": {"0.5 eV": 59, "0.75 eV": 38, "1 eV": 28, "1.25 eV": 24, "1.5 eV": 21, "2 eV": 15, "3 eV": 8.4, "5 eV": 6.9}, "plasmonic_quality_−ε1/ε2_at_633_nm": 0.43, "colour_CIELAB": {"L*": 78, "a*": 1, "b*": 18, "C*": 18}, "sunlight_absorbed_by_an_opaque_piece_percent": 42, "daylight_through_a_10_nm_film_percent": 38, "width_of_hyperbolic_range_eV": 0.0, "absorption_of_a_small_sphere_in_water_um2_per_um3": {"400 to 700 nm": 25, "700 to 1350 nm": 6.3}, "mean_interband_ε2_from_800_to_2500_nm": 31}, "ground_state": {"method": "r²SCAN", "program": "dft", "energy_above_hull_meV_per_atom": 103, "magnetic_order": "none"}, "notes_on_the_results": {"notes": ["The free electrons' plasma energy is 3.77 eV (4.3 across c and 2.4 along c). The plasmon is given for light polarised across c, where the crystal conducts best. That polarisation's ε₁ first rises through zero at 2.75 eV, but with an ε₂ of 7.9 that is too damped to count as a plasmon. The lowest zero that is sharp, or has little loss, is the plasmon at 11.77 eV.", "For light polarised across c, the ε₂ of the transitions between bands is already over 1 at 0.3 eV, the lowest energy that is looked at, so no onset is given. A clear window, in which it stays under 1 just above the plasmon, is looked for only where the plasmon lies under 5 eV.", "At 633 nm, depending on the polarisation, it reflects 62% across c and 57% along c, a contrast of 5 points.", "Between 0.5 and 5 eV, a small sphere of it in water absorbs with its most prominent peak at 2.48 eV, where its cross-section for each volume is 33 μm² per μm³ and ε is −2.4 + 7.8i for the polarisation that absorbs most. By 5 eV that cross-section has risen further, to 57. The sphere's plasmon needs ε₁ near −3.5 and a small ε₂.", "From 4.06 eV to 4.36 eV, ε₁ is negative for one polarisation and positive for another, and that is the widest of several such stretches. But to count as hyperbolic it has to be larger in size than ε₂ in both, and no such range is 0.05 eV wide. Within that stretch it comes nearest at 4.24 eV, where ε is 2.0 + 8.1i across c and −0.90 + 8.2i along c."]}, "run_times": {"this_property": ["r²SCAN single point with independent-particle optics (10 atoms, 256 k-points, 128-point k-mesh for the optics, 168 bands, k·p interpolation between the k-points): 2.9 min on 4 vCPUs (Intel Xeon)."]}}